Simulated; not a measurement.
{"formula": "Sc6GeAs3S2", "space_group": "C2/m", "property": "optical response and colour of a metal", "method": {"name": "r²SCAN", "program": "dft", "known_error": "In our tests on 21 metals, its reflectance near 633 nm missed the measured one by 4 percentage points in the median, but by 19 to 28 in copper, TiN and AuAl₂, and in an earlier test by 38 in VN."}, "notes": ["The spectrum is that of independent particles, without local fields or spin–orbit coupling. The free electrons' damping isn't calculated, but taken as 0.1 eV. The transitions between bands are smeared by 0.1 eV, and their lifetimes, which would smooth peaks and dips, are left out.", "A reflectance is a flat surface's at normal incidence, and the colour is that of its mirror reflection in daylight. They and ε are means over polarisations. The film is free-standing and has that mean ε, and the sunlight is AM1.5G. The sphere is far smaller than the wavelength, and a value for a range is a mean over photon energy.", "The lowest plasmon is taken as the first energy at which ε₁ rises through zero with an ε₂ under 2, or under 5 if that zero is sharp. The strongest peak of energy loss can lie far higher. Over 8 eV ε₁ often grazes zero, so the plasmon can be many eV wide, and another zero could have counted. Its energy hasn't been tested against measurement."], "values": {"unscreened_plasma_energy_of_free_electrons_eV": 3.33, "least_unscreened_plasma_energy_over_polarisations_eV": 3.24, "polarisation_of_plasmon_and_onset": "none, as they are those of the mean ε", "lowest_plasmon_eV": 17.94, "interband_onset_eV": null, "reflectance_percent": {"450 nm": 38, "550 nm": 38, "633 nm": 37, "650 nm": 37}, "permittivity_at_633_nm": {"ε1": 7.5, "ε2": 10}, "interband_ε2": {"0.5 eV": 12, "0.75 eV": 7.4, "1 eV": 9.3, "1.25 eV": 9.6, "1.5 eV": 10, "2 eV": 10, "3 eV": 11, "5 eV": 7.8}, "colour_CIELAB": {"L*": 68, "a*": -1, "b*": 0, "C*": 1}, "sunlight_absorbed_by_an_opaque_piece_percent": 60, "daylight_through_a_10_nm_film_percent": 36, "width_of_hyperbolic_range_eV": 0.0, "absorption_of_a_small_sphere_in_water_um2_per_um3": {"400 to 700 nm": 14, "700 to 1350 nm": 7.2}, "mean_interband_ε2_from_800_to_2500_nm": 9.2}, "structure": {"cell": {"a": 16.628, "b": 3.819, "c": 7.655, "beta": 103.19}, "sites": [["Sc", "4i", 0.1657, 0, 0.0828], ["Sc", "4i", 0.1664, 0, 0.5849], ["Sc", "4i", 0.4989, 0, 0.751], ["Ge", "2a", 0, 0, 0], ["As", "2c", 0, 0, 0.5], ["As", "4i", 0.3322, 0, 0.1679], ["S", "4i", 0.3312, 0, 0.662]], "relaxed_in": "r²SCAN", "starting_structure": "a calculated one from the Alexandria database"}, "ground_state": {"method": "r²SCAN", "program": "dft", "energy_above_hull_meV_per_atom": 13, "magnetic_order": "none"}, "notes_on_the_results": {"notes": ["The free electrons' plasma energy is 3.33 eV (3.4 along b, 3.3 perpendicular to the ab plane and 3.2 along a). The mean ε₁ first rises through zero at 0.84 eV, but with an ε₂ of 9.7 that is too damped to count as a plasmon. The lowest zero that is sharp, or has little loss, is the plasmon at 17.94 eV.", "Up to 8 eV, the mean ε₂ of the transitions between bands has a local peak of 12 at 2.4 eV. It is already over 1 at 0.3 eV, the lowest energy that is looked at, so no onset is given. A clear window, in which it stays under 1 just above the plasmon, is looked for only where the plasmon lies under 5 eV.", "At 633 nm, depending on the polarisation, the reflectance runs from 36 to 39%, a contrast of 4 points by the unrounded values.", "Between 0.5 and 5 eV, a small sphere of it in water absorbs with its most prominent peak at 0.76 eV, where its cross-section for each volume is 8.4 μm² per μm³ and ε is −1.9 + 6.7i for the polarisation that absorbs most. By 5 eV that cross-section has risen further, to 53. The sphere's plasmon needs ε₁ near −3.5 and a small ε₂.", "From 5.95 eV to 6.98 eV, ε₁ is negative for one polarisation and positive for another, and that is the widest of several such stretches. But to count as hyperbolic it has to be larger in size than ε₂ in both, and no such range is 0.05 eV wide. Within that stretch it comes nearest at 6.14 eV, where ε is −0.89 + 7.1i along b and 0.85 + 6.8i at 12° from c."]}, "run_times": {"this_property": ["r²SCAN single point with independent-particle optics (12 atoms, 288 k-points, 144-point k-mesh for the optics, 169 bands, k·p interpolation between the k-points): 66 s on 16 vCPUs (AMD EPYC)."]}}